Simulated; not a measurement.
{"formula": "VBrCl2", "space_group": "P-1", "property": "relaxed structure and formation energy", "method": {"name": "r²SCAN+U+rVV10 (U = 1 eV on V)", "program": "dft", "known_error": "On oxides and halides with a U in our tests, it missed measured formation enthalpies by 0.03 eV per atom and volumes by 2% on average. Its competing phases and elements may have used any of our builds. Put on one zero, their energies agreed within 0.13 meV per atom in nine of ten, but about one magnetic run in fifty ended in another state."}, "notes": ["A learned potential took the relaxation's first steps, and DFT finished it. No distortion of lower symmetry was looked for, except any that an order of spins or orbitals brings, so the crystal may be unstable against one.", "The hull is built from a list of measured and predicted phases of these elements, in the same method. Most of those were relaxed by a learned potential and then loosely by DFT, which in a few left the potential's cell as it was.", "The energies of the metals with a U, and of O₂, F₂ and Cl₂, each have a shift that is fitted to measured formation enthalpies.", "A label such as V1 counts that element's sites, in the structure's order.", "The formation energy is relative to V's fitted energy, solid Br₂ and Cl₂'s fitted energy.", "Its gap is called direct or indirect in the zone of the magnetic cell, which is twice as large as the crystal's primitive cell and folds its bands.", "In our tests on five chlorides and bromides, the gap in r²SCAN with a U was up to 1.5 eV too narrow.", "r²SCAN+U+rVV10 can choose the wrong magnetic order, or give one to a crystal that really has none.", "With a U, an order of the d orbitals can distort a crystal far more than it really does."], "caution": "Some of these results are doubtful; see the notes after them.", "values": {"formation_energy_eV_per_atom": -1.31, "energy_above_hull_meV_per_atom": 38, "band_gap_eV": 1.51, "gap_is_direct": true, "least_direct_gap_eV": 1.51, "density_g_per_cm3": 3.29, "volume_Å3_per_atom": 25.49, "magnetic_order": "antiferromagnetic", "kind_of_order_is_decided_in_this_method": true, "net_moment_μB_per_formula_unit": 0.0, "dimensions_of_bonding": 1, "is_polar": false, "nearest_neighbours_Å": {"V–Cl": 2.35, "V–Br": 2.5}, "neighbours": {"V1": "4 Cl (2 at 2.39 and 2 at 2.42 Å), 2 Br at 2.50 Å and 2 V at 3.00 Å [VCl₄Br₂ octahedron, angles 85 to 95°]", "V2": "4 Cl (2 at 2.35 and 2 at 2.38 Å), 2 Br at 2.57 Å and 2 V at 3.00 Å [VCl₄Br₂ octahedron, angles 85 to 95°]", "Br": "2 V at 2.50 and 2.57 Å (72° apart)", "Cl1": "2 V at 2.38 and 2.39 Å (78° apart)", "Cl2": "2 V at 2.35 and 2.42 Å (78° apart)"}, "lowest_mixture_of_other_formulas": [{"formula": "VCl3", "space_group": "P-1", "share_of_atoms": 0.667, "formation_energy_eV_per_atom": -1.498, "structure_is_from": "the Materials Project"}, {"formula": "VBr3", "space_group": "P-1", "share_of_atoms": 0.333, "formation_energy_eV_per_atom": -1.048, "structure_is_by_analogy": true}], "energy_above_that_mixture_meV_per_atom": 38}, "structure": {"cell": {"a": 6, "b": 6.212, "c": 6.215, "alpha": 61.7, "beta": 89.79, "gamma": 88.79}, "sites": [["V", "1a", 0, 0, 0], ["V", "1d", 0.5, 0, 0], ["Br", "2i", 0.2459, 0.6787, 0.321], ["Cl", "2i", 0.2442, 0.2927, 0.0109], ["Cl", "2i", 0.2604, 0.9884, 0.7071]], "relaxed_in": "r²SCAN+U+rVV10 (U = 1 eV on V)", "before_relaxation": {"source": "a calculated one from the Open Quantum Materials Database", "space_group": "Cmcm", "cell": {"a": 11.07, "b": 6.536, "c": 5.966}, "sites": [["V", "4a", 0, 0, 0], ["Br", "4c", 0, 0.3114, 0.25], ["Cl", "8g", 0.1452, 0.8631, 0.25]]}}, "notes_on_the_results": {"notes": ["The crystal's relaxation began in space group Cmcm with 8 atoms in the primitive cell, and didn't keep that symmetry.", "Through its 2 Br and 4 Cl, each V shares faces with 2 V.", "The strongest bonds, judged by their lengths, form chains, and the shortest contact between those is Br–Cl at 3.72 Å.", "Another structure of this formula, one from OQMD in space group Cmcm, lies 5 meV per atom above the crystal, which counts as a tie, and has nearly the same volume.", "Occupations of the d shells' natural orbitals, out of 1 for each spin, with U = 1 eV on V: V1, majority 0.99, 0.97, 0.34, 0.27, 0.14 and minority 0.26, 0.23, 0.10, 0.09, 0.06; V2, majority 0.99, 0.97, 0.32, 0.29, 0.14 and minority 0.25, 0.24, 0.10, 0.09, 0.06.", "The electrons with a U may settle in several states, and this is the lowest that a search found in this cell. The orbitals with a U have less symmetry than the starting structure, and the atoms were free to follow."]}, "run_times": {"relaxation_and_ground_state": ["The learned potential PET-OMat, first guess at the structure, which DFT may not use (8 atoms): 9 s on 4 vCPUs (AMD EPYC).", "r²SCAN+U+rVV10 single point, 10 runs (8 atoms): from 9 s to 30 s (both of those: 48 k-points, spin-polarised) on 4 vCPUs, summing to 3.3 min.", "r²SCAN+U+rVV10 single point, 13 runs (spin-polarised): from 5 s (16 atoms, 32 k-points, light settings) to 2.1 min (32 atoms, 16 k-points, light settings) on 16 vCPUs, summing to 7.2 min.", "r²SCAN+U+rVV10 search for the lowest filling of the orbitals, 3 runs (8 atoms, spin-polarised, light settings): from 1.8 min (18 k-points) to 6.2 min (3×3×3 k-mesh) on 4 vCPUs (Intel Xeon), summing to 10 min.", "r²SCAN+U+rVV10 search for the lowest filling of the orbitals (16 atoms, 8 k-points, spin-polarised, light settings): 62 s on 16 vCPUs (AMD EPYC).", "r²SCAN+U+rVV10 relaxation, 10 runs (spin-polarised): from 6 s (8 atoms, 90 k-points, 2 steps) to 4.8 min (32 atoms, 12 k-points, 17 steps) on 16 vCPUs, summing to 12 min.", "r²SCAN+U+rVV10 relaxation (16 atoms, 24 k-points, spin-polarised, 26 steps): 25 min on 16 vCPUs (AMD EPYC).", "r²SCAN+U+rVV10 relaxation (16 atoms, 96 k-points, spin-polarised, 2 steps): 7.8 min on 32 vCPUs (Intel Xeon).", "r²SCAN+U+rVV10 single point, 2 runs (16 atoms, 18 k-points, spin-polarised, light settings): 22 to 54 s each on 16 vCPUs (AMD EPYC).", "r²SCAN+U+rVV10 single point with band energies, 2 runs (16 atoms, 96 k-points, spin-polarised): 16 s (bands at 30 k-points) and 33 s (bands at 69 k-points) on 16 vCPUs (AMD EPYC).", "Together these used 18 vCPU-hours."]}}